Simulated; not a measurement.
{"formula": "SnP3", "space_group": "R-3m", "property": "phonon spectrum", "method": {"name": "harmonic phonons by finite displacements in r²SCAN", "program": "The DFT code for the forces and phonopy 4.13 for the interpolation, with our own scripts for the force constants and sums", "known_error": "In our tests on crystals that r²SCAN makes metals without moments, the entropy at 298 K was typically 2% from the measured one and at worst 13% too low (13 crystals), the highest optical frequency at Γ, without any longitudinal shift, typically 4% and at worst 14% (14), and the zone's boundary wasn't tested."}, "notes": ["The force constants are from frozen waves at 4 distinct wavevectors, on a superlattice that is at least 11 Å across.", "The electrons are smeared by 0.15 eV, which weakens any anomaly that comes from the Fermi surface.", "The sums over the modes are given whether or not the crystal survives to each temperature, and leave out anharmonicity, thermal expansion and the electrons' part.", "The k-points can move a metal's low modes far: in our tests a denser mesh raised one by half in one metal, and made a large imaginary one real in another.", "An instability that the Fermi surface causes between the calculated wavevectors could be missed, as could a weak one to a uniform strain.", "The Debye temperature is that of a Debye spectrum with the same mean frequency, and can lie far from the usual one, which rests on the sound waves.", "The dispersion's lines are in the reciprocal axes of the conventional cell, and run from Γ up to the wave that doubles the primitive cell. A point with * is interpolated, which is least sure for the lowest branches, and can make a real mode imaginary.", "Wavevectors q are in the reciprocal axes of the conventional cell.", "The values leave out spin–orbit coupling."], "structure": {"cell": {"a": 7.401, "c": 10.769}, "sites": [["Sn", "6c", 0, 0, 0.2456], ["P", "18h", 0.1532, 0.8468, 0.5481]], "relaxed_in": "r²SCAN", "starting_structure": "a measured one from the Crystallography Open Database"}, "values": {"has_imaginary_modes": false, "highest_frequency_cm-1": 418, "optical_frequencies_at_gamma_cm-1": [76, 76, 86, 131, 133, 139, 139, 143, 143, 235, 235, 262, 262, 323, 344, 380, 405, 405, 408, 408, 408], "frequencies_at_zone_boundary_cm-1": {"q = (1/2, 0, 1/2)": [47, 59, 68, 75, 112, 118, 132, 136, 139, 146, 151, 163, 229, 251, 265, 272, 320, 333, 388, 391, 398, 402, 403, 412], "q = (0, 1/2, 1)": [70, 71, 94, 101, 102, 120, 126, 146, 146, 153, 160, 161, 246, 255, 278, 279, 316, 335, 389, 391, 396, 408, 412, 412], "q = (0, 0, 3/2)": [84, 84, 96, 100, 100, 113, 128, 130, 156, 156, 157, 157, 279, 279, 281, 281, 321, 337, 394, 410, 412, 412, 418, 418]}, "dispersion_cm-1": {"(ζ, 0, 0)": {"ζ = 0": [0, 0, 0, 76, 76, 86, 131, 133, 139, 139, 143, 143, 235, 235, 262, 262, 323, 344, 380, 405, 405, 408, 408, 408], "ζ = 3/8*": [50, 59, 78, 83, 95, 101, 130, 133, 142, 146, 152, 159, 235, 250, 260, 264, 320, 336, 386, 392, 398, 404, 406, 411], "ζ = 3/4*": [70, 75, 87, 91, 101, 108, 134, 135, 142, 148, 158, 165, 255, 265, 271, 276, 320, 337, 391, 400, 405, 407, 410, 416], "ζ = 9/8*": [69, 79, 88, 91, 98, 100, 131, 136, 146, 150, 157, 160, 263, 270, 272, 280, 321, 338, 391, 406, 408, 411, 414, 416], "ζ = 3/2": [70, 71, 94, 101, 102, 120, 126, 146, 146, 153, 160, 161, 246, 255, 278, 279, 316, 335, 389, 391, 396, 408, 412, 412]}, "(ζ, ζ, 0)": {"ζ = 0": [0, 0, 0, 76, 76, 86, 131, 133, 139, 139, 143, 143, 235, 235, 262, 262, 323, 344, 380, 405, 405, 408, 408, 408], "ζ = 1/6*": [33, 55, 75, 77, 86, 93, 126, 137, 142, 145, 147, 154, 234, 244, 261, 263, 322, 338, 384, 396, 401, 403, 408, 409], "ζ = 1/4*": [47, 75, 77, 92, 99, 103, 124, 139, 140, 150, 153, 161, 236, 253, 261, 266, 320, 335, 385, 391, 399, 400, 407, 410], "ζ = 1/3*": [59, 73, 90, 98, 106, 113, 124, 139, 141, 152, 160, 163, 240, 255, 268, 270, 318, 334, 385, 393, 398, 401, 407, 412], "ζ = 1/2": [70, 71, 94, 101, 102, 120, 126, 146, 146, 153, 160, 161, 246, 255, 278, 279, 316, 335, 389, 391, 396, 408, 412, 412]}, "(0, 0, ζ)": {"ζ = 0": [0, 0, 0, 76, 76, 86, 131, 133, 139, 139, 143, 143, 235, 235, 262, 262, 323, 344, 380, 405, 405, 408, 408, 408], "ζ = 3/8*": [34, 34, 37, 81, 81, 85, 130, 136, 139, 139, 147, 147, 241, 241, 266, 266, 323, 343, 383, 407, 407, 408, 409, 409], "ζ = 3/4*": [61, 61, 70, 87, 92, 92, 128, 140, 143, 143, 154, 154, 257, 257, 272, 272, 322, 341, 388, 409, 409, 409, 413, 413], "ζ = 9/8*": [79, 79, 92, 97, 98, 98, 129, 137, 151, 151, 158, 158, 273, 273, 278, 278, 322, 338, 392, 410, 411, 411, 416, 416], "ζ = 3/2": [84, 84, 96, 100, 100, 113, 128, 130, 156, 156, 157, 157, 279, 279, 281, 281, 321, 337, 394, 410, 412, 412, 418, 418]}}, "density_of_states": {"bin_width_cm-1": 25, "percent_of_modes": [0, 1, 5, 13, 6, 16, 9, 0, 0, 4, 11, 2, 4, 4, 0, 10, 15]}, "mean_frequency_cm-1": 229, "mean_frequency_by_element_cm-1": {"Sn": 107, "P": 269}, "debye_temperature_of_the_mean_frequency_K": 439, "widest_gap_cm-1": 59, "branch_groups": [{"branches": 12, "range_cm-1": [0, 170], "kinetic_energy_percent": {"P": 53, "Sn": 47}}, {"branches": 4, "range_cm-1": [229, 281], "kinetic_energy_percent": {"P": 93}}, {"branches": 1, "range_cm-1": [316, 323], "kinetic_energy_percent": {"P": 96}}, {"branches": 1, "range_cm-1": [333, 344], "kinetic_energy_percent": {"P": 96}}, {"branches": 6, "range_cm-1": [380, 418], "kinetic_energy_percent": {"P": 100}}], "zero_point_energy_meV_per_atom": 42.5, "vibrational_free_energy_meV_per_atom": {"50 K": 42, "100 K": 39, "200 K": 24, "298 K": -1, "600 K": -118, "1000 K": -332}, "vibrational_entropy_J_per_K_mol_atoms": {"50 K": 2.8, "100 K": 9.0, "200 K": 20.1, "298 K": 28.5, "600 K": 44.8, "1000 K": 57.3}, "isochoric_heat_capacity_J_per_K_mol_atoms": {"50 K": 5.8, "100 K": 12.4, "200 K": 19.4, "298 K": 22.1, "600 K": 24.2, "1000 K": 24.7}, "isochoric_specific_heat_at_298_K_J_per_g_K": 0.417, "mean_on_site_force_constant_N_per_m": {"Sn": 98, "P": 157}, "rms_displacement_along_one_axis_at_298_K_Å": {"Sn": 0.094, "P": 0.096}, "rms_displacement_along_one_axis_at_0_K_Å": {"Sn": 0.04, "P": 0.052}, "rms_displacement_by_axis_at_298_K_Å": {"Sn": {"c": 0.1, "perpendicular to c": 0.091}, "P": {"c": 0.108, "perpendicular to c": 0.088}}}, "ground_state": {"method": "r²SCAN", "program": "dft", "energy_above_hull_meV_per_atom": 12, "magnetic_order": "none"}, "notes_on_the_results": {"notes": ["The zone's boundary is listed only where a wave doubles the cell. The softest mode there has 59% of its kinetic energy on Sn and 41% on P, and moves the atoms mostly along c."]}, "run_times": {"this_property": ["r²SCAN single point (8 atoms, 640 k-points): 13 s on 4 vCPUs (AMD EPYC).", "r²SCAN single point, 23 runs: from 17 s (8 atoms, 640 k-points) to 37 s (16 atoms, 320 k-points) on 16 vCPUs (AMD EPYC), summing to 10 min.", "phonopy, phonon spectrum and thermal properties from given force constants (8 atoms): 2 s on 4 vCPUs (AMD EPYC).", "phonopy, phonon density of states from given force constants (8 atoms): 1 s on 4 vCPUs (AMD EPYC).", "phonopy, phonon dispersion from given force constants (8 atoms): 2 s on 4 vCPUs (AMD EPYC).", "Together these used 2.8 vCPU-hours."]}}